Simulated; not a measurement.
{"formula": "Cd3SeS2", "space_group": "Fdd2", "property": "point defect", "of": {"defect": "F on Se's site"}, "method": {"name": "HSE06 supercell at one k-point, with the atoms held where r²SCAN+rVV10 left them after a search in PBEsol, and corrected for its size", "program": "VASP 6.6.1, with our DFT code for the band gap and the permittivities, and pydefect 0.10.1 for the correction"}, "notes": ["Charges from +1 to −1 were calculated, in a supercell of 72 atoms whose images lie 11.9 Å apart. There, at one mean-value k-point, away from Γ, VASP relaxed 13 defect structures with PBEsol, and then, with r²SCAN+rVV10, the best at each charge that the defect held. A relaxation stops, often at its first step in the second functional, once it is predicted to gain under 4 meV more in the first or 8 meV in the second, and that gain is counted. One that runs out of steps may have up to 50 meV left. The size correction (after Kumagai and Oba) uses a static permittivity of 9.3.", "Only the nearest neighbours are listed, so longer bonds may be left out.", "A shallow level's depth isn't the hybrid's own, since the model takes its mass and permittivity from the study in r²SCAN.", "The remaining notes are on the crystal's structure and ground state.", "The gap in r²SCAN+rVV10 is typically 20 to 30% too narrow, by our tests."], "values": {"host_band_gap_eV": 1.89, "stable_charges": [1, 0], "transition_levels": [{"charges": "+1/0", "above_valence_band_eV": 1.87, "below_conduction_band_eV": 0.02, "kind": "shallow donor"}]}, "structure": {"cell": {"a": 8.391, "b": 25.18, "c": 11.857}, "sites": [["Cd", "16b", 0.0003, 0.2462, 0], ["Cd", "16b", 0.007, 0.0815, 0.5045], ["Cd", "16b", 0.0073, 0.4174, 0.5066], ["Se", "16b", 0.0007, 0.3317, 0.1283], ["S", "8a", 0, 0, 0.1292], ["S", "8a", 0, 0, 0.6293], ["S", "16b", 0.0004, 0.1656, 0.1284]], "relaxed_in": "r²SCAN+rVV10", "starting_structure": "a calculated one from the Alexandria database"}, "ground_state": {"method": "r²SCAN+rVV10", "program": "our DFT code", "energy_above_hull_meV_per_atom": 5, "magnetic_order": "none"}, "notes_on_the_results": {"notes": ["VASP then ran HSE06 on three of the defect's structures and on the perfect cell, with the atoms held. Those are the states that were stable in r²SCAN or might become so, and the hybrid hasn't tested any other charge. The valence-band top is the perfect cell's highest level, moved by r²SCAN's step from its k-point to the true top, and the gap of 1.9 eV is HSE06's by our DFT code.", "As the Fermi level rises through the gap, the defect's charge goes from +1 to 0. (+1/0) is shallow: no deeper state of its electron was found, and a hydrogen-like model with a calculated band mass of 0.14 free-electron masses binds it by roughly 0.023 eV. No negative state was found to be stable in the gap (though the crossing (+1/−1) lies only 0.18 eV inside the conduction band).", "Counting from the valence-band top, the study from r²SCAN+rVV10's energies, in the same gap, has (+1/−1) at 1.85 eV.", "At a charge of +1, it has 3 Cd at 2.34 to 2.37 Å, where Se had 4 Cd at 2.63 Å (of which 1 Cd is now 3.50 Å away), and lies 0.4 Å off the site."], "on_the_method": {"known_error": "Twenty donors' levels were 0.13 eV from measured ones on average, but the eight deeper than 0.1 eV were 0.3 off and the worst 1.2."}}, "run_times": {"this_property": ["Our DFT code, r²SCAN single point (24 atoms, 25 k-points): 76 s on 4 vCPUs (AMD EPYC).", "Our DFT code, r²SCAN single point (24 atoms, 75 k-points): 25 s on 16 vCPUs (AMD EPYC).", "Our DFT code, r²SCAN single point with band energies (24 atoms, 25 k-points, bands at 33 k-points): 31 s on 16 vCPUs (AMD EPYC).", "Our DFT code, r²SCAN single point with band energies (24 atoms, 25 k-points, bands at 4 k-points): 43 s on 4 vCPUs (AMD EPYC).", "Our DFT code, HSE06 single point (24 atoms, 32 k-points): 5.1 min on 32 vCPUs (AMD EPYC).", "Our DFT code, r²SCAN single point with band energies (24 atoms, 32 k-points, bands at 4 k-points): 32 s on 4 vCPUs (AMD EPYC).", "Our DFT code, r²SCAN DFPT Γ-point phonons, permittivity and Born charges with their ground state (24 atoms, 48 k-points, 160-point k-mesh for the density and further k-points of its own for the field's response): 8.0 min on 16 vCPUs (AMD EPYC).", "pydefect, finite-size charge corrections, 13 runs: 2 s each on 4 vCPUs, summing to 26 s.", "Its runs, timed or not, include those on the perfect crystal, and the semilocal search for the defect's structures."]}}